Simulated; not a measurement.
{"formula": "Rb3NaAu2Bi2", "space_group": "Pm", "property": "effective masses", "method": {"name": "r²SCAN+rVV10 without spin–orbit coupling or phonons, as the bare bands' conductivity masses, averaged over each edge's carriers at 300 K", "program": "The DFT code and BoltzTraP2 26.3.1", "known_error": "Without spin–orbit coupling, masses in compounds of Tl, Pb, Bi, Po or At can be far off, and in our tests on two lead chalcogenides were about four times the measured ones or more."}, "notes": ["A carrier's mass is the harmonic mean over directions.", "The distance to the next band is the least at one k-point, among the states within 0.1 eV of the edge.", "Spin–orbit coupling on its heavy atoms can change the masses markedly.", "Coordinates of k are in the reciprocal axes of the conventional cell.", "The remaining notes are on the crystal's structure and ground state.", "The ground state's two gaps alone don't show whether spin–orbit coupling has inverted the bands.", "Without spin–orbit coupling, the gap in r²SCAN+rVV10 of a compound of Pb, Bi or Po can be far wider than the real one, as it is in PbTe and Bi₂Te₃.", "With spin–orbit coupling a gap in r²SCAN+rVV10 is usually too narrow, unless the bands are inverted, so it needn't be nearer the real one than the gap without."], "structure": {"cell": {"a": 6.323, "b": 6.681, "c": 7.028, "beta": 108.37}, "sites": [["Rb", "1a", 0, 0, 0], ["Rb", "1a", 0.3696, 0, 0.6883], ["Rb", "1b", 0.0425, 0.5, 0.2869], ["Na", "1b", 0.6837, 0.5, 0.6044], ["Au", "2c", 0.5142, 0.2611, 0.1653], ["Bi", "1a", 0.7803, 0, 0.435], ["Bi", "1b", 0.2753, 0.5, 0.8515]], "relaxed_in": "r²SCAN+rVV10", "starting_structure": "a calculated one from the Open Quantum Materials Database"}, "values": {"electron_mass_mₑ": 0.31, "electron_masses_by_direction_mₑ": {"along b": 0.19, "at 15° from the normal to the ab plane": 0.38, "at 15° from a": 0.55}, "electron_density_of_states_mass_mₑ": 0.32, "effective_density_of_conduction_states_at_300_K_per_cm3": 4.6e+18, "conduction_bottom_at": "Γ", "distance_to_the_next_conduction_band_eV": 0.59, "hole_mass_mₑ": 1.6, "hole_masses_by_direction_mₑ": {"at 2° from [101]": 1.2, "along b": 1.6, "at 9° from [10−1]": 3.0}, "hole_density_of_states_mass_mₑ": 5.7, "effective_density_of_valence_states_at_300_K_per_cm3": 3.4e+20, "valence_top_at": "zone-boundary point k = (0.5, 0, −0.5)", "distance_to_the_next_valence_band_eV": 0.11}, "ground_state": {"method": "r²SCAN+rVV10", "program": "dft", "energy_above_hull_meV_per_atom": 24, "magnetic_order": "none"}, "run_times": {"this_property": ["r²SCAN+rVV10 single point with band energies, 6 runs (8 atoms, 80 k-points): from 5 s (bands at 62 k-points) to 40 s (bands at 320 k-points) on 16 vCPUs, summing to 2.1 min.", "BoltzTraP2, band interpolation and Boltzmann transport (8 atoms, 4 bands, 692 irreducible k-points): 30 s on 4 vCPUs (AMD EPYC).", "Together these used 36 vCPU-minutes."]}}